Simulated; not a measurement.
{"formula": "SrSc(BO3)2", "space_group": "R-3", "property": "band gap", "method": {"name": "HSE06, without phonons or spin–orbit coupling", "program": "dft", "known_error": "In our tests HSE06 and r²SCAN disagreed on which magnets are half-metals, as on Co₂MnSi and Co₂FeSi, and we have no test of one spin's gap against measurement."}, "notes": ["HSE06 exaggerates a metal's splitting of the spins, and can make a half-metal of one that really has no such gap, or no moments.", "The calculation keeps the crystal's symmetry, so it could miss a gap that needs orbitals or charges to order, or atoms to pair.", "The remaining notes are on the crystal's structure and ground state.", "r²SCAN can give a metal moments that are too large, or that the real one lacks, and can choose the wrong order."], "caution": "The crystal's structure or ground state is in some doubt; see the notes after the results.", "values": {"band_gap_eV": 0.0, "gap_of_one_spin_eV": 7.54, "sizes_of_the_largest_moments_within_atomic_spheres_μB": {"O": 0.12}}, "structure": {"cell": {"a": 5.024, "c": 16.76}, "sites": [["Sr", "3a", 0, 0, 0], ["Sc", "3b", 0, 0, 0.5], ["B", "6c", 0, 0, 0.2399], ["O", "18f", 0.0391, 0.4253, 0.9081]], "relaxed_in": "r²SCAN", "starting_structure": "a calculated one from the Alexandria database"}, "ground_state": {"method": "r²SCAN", "program": "dft", "energy_above_hull_meV_per_atom": 101, "band_gap_eV": 0.0, "magnetic_order": "ferromagnetic", "kind_of_order_is_decided_in_this_method": false}, "notes_on_the_results": {"notes": ["The bands touch, cross or nearly do, so any gap is under 0.05 eV.", "The band edges aren't followed once the gap has closed, so how far the bands overlap or have crossed is unknown.", "It is a half-metal in HSE06: the majority spin has a gap of 7.54 eV, with the Fermi level about 1.2 eV above the gap's lower edge.", "In r²SCAN it is a half-metal too.", "The remaining notes are on the crystal's structure and ground state.", "The magnetic order is undecided, since a rougher run with opposed spins, which are slight within the atomic spheres, ended near or below parallel spins and wasn't followed up.", "The crystal's carriers and moments are those of holes in its anions' p bands. A functional without exact exchange spreads such holes too far, and so can a hybrid on the same symmetric structure. A real crystal would probably trap them, on single anions or in bonds between two, and not be a magnetic metal."]}, "run_times": {"this_property": ["HSE06 single point with band energies, 2 runs (10 atoms, 196 k-points, spin-polarised): 43 s (bands at 14 k-points) and 46 s (bands at 13 k-points) on 16 vCPUs (AMD EPYC)."]}}